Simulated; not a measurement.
{"formula": "KSbSe2", "space_group": "P-1", "property": "an insulator's band gap by Slater's half-occupation idea, a semilocal stand-in for GW", "method": {"name": "the DFT-1/2 method, starting from the crystal as relaxed in r²SCAN+rVV10", "program": "VASP 6.6.1; Quantum ESPRESSO 7.5 for the free atoms' tabulated potentials", "run_in": "PBEsol-1/2", "in_general": "Ferreira, Marques and Teles's method (2008) adds to PBEsol the change in an atom's potential on losing half an electron, cut off to give the widest gap. It is self-consistent, without spin–orbit coupling. Against Tran and Blaha's measured gaps (2017), ours average 0.3 eV too wide for 32 semiconductors (at worst 1.0), and too narrow for five wide-gap oxides (0.5), seven wide-gap halides (1.0), and copper(I) oxide and halides (0.9). Quantum ESPRESSO's atomic code gives that change in the potential, and VASP the levels. Our own scripts trim the change, add it to the PAW data, choose the shells and radii, and find the band edges.", "caveats": ["Its base functional and its rule for d shells were kept here partly because the alternatives overshot measured gaps further, and this crystal may have been among those compared."]}, "caution": "Some of these results are doubtful; see the notes after them.", "structure": {"cell": {"a": 6.435, "b": 6.435, "c": 12.427, "alpha": 99.34, "beta": 99.13, "gamma": 103.32}, "sites": [["K", "2i", 0.063, 0.3236, 0.1538], ["K", "2i", 0.4125, 0.7244, 0.5868], ["Sb", "2i", 0.0772, 0.1989, 0.65], ["Sb", "2i", 0.4897, 0.7742, 0.087], ["Se", "2i", 0.0681, 0.216, 0.4066], ["Se", "2i", 0.1009, 0.2142, 0.8796], ["Se", "2i", 0.4757, 0.8155, 0.8628], ["Se", "2i", 0.493, 0.2524, 0.6753]], "relaxed_in": "r²SCAN+rVV10", "starting_structure": "a measured one from the Crystallography Open Database"}, "values": {"band_gap_in_PBEsol-1/2_in_eV": 2.17, "excess_of_the_least_direct_gap_over_the_band_gap_in_PBEsol-1/2_in_eV": 0}, "notes_on_the_results": {"notes": ["Band gap in PBEsol-1/2, by VASP, on the structure that r²SCAN+rVV10 gave: 2.17 eV, direct, at the zone-boundary point k = (0, 0.5, 0). Here k is in the reciprocal axes of the conventional cell.", "In plain PBEsol, the valence top's projection on the atoms' orbitals is 81% Se p. Half an electron was taken from Se 4p.", "The radius was scanned on a coarser k-mesh, where plain PBEsol gives a gap of 1.33 eV. With Se 4p's potential cut off at 1.66, 1.94 and 2.27 Å, the gap is 2.06, 2.18 and 2.08 eV, so 1.95 Å was taken, at the peak of a curve through those.", "With the correction, the projection is 71% Se p and 17% Sb s at the valence top, and 47% Sb p and 29% Se p at the conduction bottom. The tin and lead chalcogenides that we tested have such a top too, and their gaps came out too wide by about 0.6 eV or more, partly for want of spin–orbit coupling.", "Band gap in r²SCAN+rVV10 itself, by our DFT code in the ground state: 1.64 eV, indirect, from the zone-boundary point k = (0, 0.5, 0) to a point near k = (−0.49, 0.15, 0.32)."], "on_the_method": {"caveats": ["With the correction, the projection is 71% Se p and 17% Sb s at the valence top, and 47% Sb p and 29% Se p at the conduction bottom. The tin and lead chalcogenides that we tested have such a top too, and their gaps came out too wide by about 0.6 eV or more, partly for want of spin–orbit coupling."]}}, "run_times": {"this_calculation": ["VASP, PBEsol-1/2 ground state and band-edge search, with the coarser runs that choose the correction (16 atoms, 24 k-points): 25 min on 16 vCPUs (AMD EPYC)."]}}